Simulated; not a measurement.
{"film": "amorphous In–Ga–Zn oxide (In:Ga:Zn = 2:2:1)", "defect": "one added H", "method": "Plane-wave PAW DFT in VASP 6.6.1, with the potentials In_d, Ga_d_GW, Zn, O and H, at 450 eV, in a periodic amorphous cell of about 72 metal atoms, made self-consistent at the one k-point (¼, ¼, ¼). Each run begins with a rough one in PBEsol, which in a charged cell gives a BRMIX warning, as it starts from neutral atoms. Every run is a single point at a structure that r²SCAN relaxed in our DFT code, in a cell that a learned potential had quenched. A defect's structure is a minimum from a search about one site. It needn't be the lowest there, nor its charge the stable one. The cell has one defect for about 100 O, and a uniform background cancels any charge. Its O are matched to the perfect film's by the least movement, which also names any vacant site, and a distance from the defect is from the nearest of that site and its H. r²SCAN and LAK are meta-GGAs, and HSE06 is a screened hybrid. A shift is a core electron's binding energy, as XPS sees it, less its element's mean in the perfect cell. An initial-state shift has no hole, and is that of the depth of r²SCAN's 1s level, for the metals too. A shift with the hole comes from the cost in total energy of taking an electron from one atom's O 1s, In 3d, Ga 2p or Zn 2p shell and out of the cell, while the valence electrons relax, without spin, and the atoms and the other core electrons are held. That cost less the 1s level's depth is set against its mean over eight O, or two atoms of that metal, drawn at random from the perfect cell, and the difference is added to the initial-state shift. A defect's cell is aligned with the perfect one on the levels of the half of the atoms that lie furthest from the defect. The atoms described are any hydroxyl's O, the nearest metal to any H on metal and, where electrons are trapped, the nearby metal or pair of metals whose spheres gain most s electrons in r²SCAN. Beside an H, those must also match the metals that hold the electrons in our DFT code. If that leaves no O or no metal, the most changed one is added, which is that within 4 Å whose 1s level the defect moves most, up or down. In, Ga and Zn count as bonded to O within 2.65, 2.35 and 2.5 Å, and to H within 2.45, 2.2 and 2.25, and H to O within 1.3.", "film's_making": "The film is modelled by 8 cubic, periodic and stoichiometric cells of 168 atoms, with no surface and no hydrogen of their own. A learned potential cooled each from a melt, at 10 K/ps from 1,900 to 700 K, at no pressure. r²SCAN relaxed the cells to zero pressure, though a cube keeps a shear stress of about 1 GPa, and aged them: it put a vacancy (neutral, and +2) or a proton at each O, or a hydride beside each metal atom, relaxed, undid that and relaxed again, and kept any form that was over 0.04 eV lower with no O–O or metal–metal bond. A wider search can still find lower ones. A sputtered or ALD film isn't made so, and its structure may differ.", "known_errors": "An initial-state shift can have the wrong sign beside a defect: in our first 450 or so defects, r²SCAN's hole added 0.4 to 1.0 eV at a hydroxyl, and took 0.3 to 1.0 eV from a metal with trapped electrons, 0.2 ± 0.1 from a hydride's metal and 0.1 ± 0.2 from an O beside a vacancy. Beside a charged defect that was alone, with no free carriers, the shifts would be roughly 0.2 eV higher for each positive charge and lower for each negative one, which can be 100% of them, and that isn't added. The few drawn atoms leave the zero of the shifts with a hole unsure by about 0.04 eV, or 8% of a shift of 0.5 eV. In five defects' cells, a cutoff of 600 eV or four k-points moved r²SCAN's shifts by at most 0.01 eV, or 2% of their mean size. Between gases, such shifts were within about 5% of those of PySCF with all electrons, though each metal had only two or three gases. No larger cell was tried, and no second code has repeated a film.", "lab_check": "Against hydroxyls' measured O 1s shifts in eight crystalline hydroxides and oxyhydroxides, r²SCAN's were 14% (0.16 eV) off on average, mostly too small, which passes our bar of 25%. LAK's and HSE06's were 12% off. In amorphous InGaZnO₄, ZnGa₂O₄ and ZnAl₂O₄, seven separations of O 1s from a metal's line, less the same in that metal's own oxide, were 92% (0.23 eV) off in r²SCAN, which misses that bar, though the sources themselves scatter by 0.1 to 0.3 eV. The shifts of metal–metal bonds in GaSe and InSe had the right sign and were 33% too small, but are too few for a test. No shift at a vacancy or a hydride was checked.", "series": "XPS shifts: added H atoms in amorphous In–Ga–Zn oxide (In:Ga:Zn = 2:2:1)", "cell": {"name": "cell 5, site 118", "atoms_with_no_defect": "In28 Ga28 Zn14 O98", "side_Å": 12.82, "film's_density_g/cm³": 5.88}, "charge": "−1", "hydrogen_is": "H on metal", "atoms_within_4_Å_of_the_defect_or_described_below,_by_their_numbers_in_this_cell,_xyz_in_Å": "H 168: 0.00 0.00 0.00; Ga 41: 1.30 -0.83 0.52; In 14: -1.46 1.11 0.55; O 157: 2.10 0.98 0.18; O 113: -1.76 0.46 -1.60; O 140: -2.25 -0.80 0.73; O 143: 0.28 -1.66 1.90; Ga 44: -2.08 -1.41 -1.07; O 118: 1.62 -2.11 -0.79; O 146: -0.14 2.88 0.53; Zn 69: 2.11 1.39 -1.73; O 138: 1.28 -0.03 -2.88; Ga 37: -1.47 -2.28 1.64; Ga 38: 1.60 2.46 1.40; O 95: -0.97 -1.96 -2.44; O 165: 2.90 -1.22 1.44; O 94: 1.60 1.16 2.86; In 18: -0.78 -0.06 -3.40; O 119: -1.64 1.76 2.64; Ga 47: 1.87 -1.74 -2.54; O 126: -1.85 -3.20 -0.03; In 1: 0.85 -0.78 3.65; O 74: -3.14 2.32 0.01", "about_this_form": ["This form came from a search for H on metal, which usually isn't the lowest at this charge: in r²SCAN a hydroxyl beside a metal–metal bond is often lower."], "atoms": [{"line": "O 1s of atom 140", "is": "the most changed O within 4 Å", "neighbours_(and_how_many_O_each_metal_has)": "Ga at 1.91 Å (5 O), Ga at 1.91 Å (5 O), In at 2.08 Å (5 O)", "from_the_defect_Å": 2.5, "in_the_perfect_film": "Ga at 1.95 Å (5 O), In at 2.06 Å (5 O), Ga at 2.06 Å (5 O), Ga at 2.06 Å (5 O)", "moved_from_there_Å": 1.47, "initial-state_shift_in_r²SCAN_eV": -0.7, "of_which_the_change_from_the_perfect_film_eV": -1.06, "shift_with_the_hole_eV": {"r²SCAN": -0.62, "LAK": -0.63, "HSE06": -0.65}}, {"line": "Ga 2p of atom 41", "is": "the nearest metal to an H on metal", "neighbours": "O at 1.85, 1.88, 1.91 and 2.01 Å; H at 1.63 Å; nearest metal In at 2.98 Å", "from_the_defect_Å": 1.63, "in_the_perfect_film": "O at 1.86, 1.90, 1.92, 1.93 and 2.06 Å; nearest metal Ga at 2.99 Å", "moved_from_there_Å": 0.2, "initial-state_shift_in_r²SCAN_eV": -0.26, "of_which_the_change_from_the_perfect_film_eV": -0.12, "shift_with_the_hole_eV": {"r²SCAN": -0.44, "LAK": -0.43, "HSE06": -0.46}}], "other_atoms_within_4_Å": {"columns": "the atom (and its neighbours), its distance from the defect in Å, its initial-state shift in r²SCAN, and the change in that from the perfect film, in eV", "rows": ["In 14 (5 O and 1 H, was 5 O) 1.91 -0.12 -0.33", "O 157 (InGa2Zn) 2.32 -0.15 -0.36", "O 113 (In3Ga) 2.42 -0.23 -0.17", "O 143 (InGa2) 2.54 0.07 0.03", "Ga 44 (5 O) 2.74 -0.47 -0.08", "O 118 (Ga2Zn) 2.77 -0.34 -0.07", "O 146 (In3Ga) 2.94 0.45 -0.08", "Zn 69 (5 O, was 4 O) 3.06 -0.26 -0.07", "O 138 (InGaZn) 3.15 -0.27 -0.06", "Ga 37 (5 O) 3.17 -0.26 -0.23", "Ga 38 (5 O) 3.25 0.39 -0.11", "O 95 (InGa2) 3.27 -0.45 -0.08", "O 165 (In2Ga) 3.46 -0.74 0.05", "O 94 (In2GaZn) 3.48 0.14 -0.07", "In 18 (6 O) 3.49 0.13 -0.06", "O 119 (In3Zn) 3.57 0.14 -0.17", "Ga 47 (4 O) 3.60 -0.40 -0.06", "O 126 (InGa3, was Ga3) 3.69 -0.31 -0.09", "In 1 (5 O, was 6 O) 3.83 0.42 0.17", "O 74 (In2Ga) 3.90 -0.32 -0.17"]}, "initial-state_shifts_in_r²SCAN_of_the_cell's_98_O": {"mean_change_from_the_perfect_film_of_the_13_within_4_Å_eV": -0.18, "greatest_eV": {"here": 0.91, "at_the_same_sites_in_the_perfect_film": 0.89}, "number_over_+0.8_eV": {"here": 3, "at_the_same_sites_in_the_perfect_film": 2}}, "rough_addition_to_the_shifts_beside_the_defect_if_it_were_alone,_with_no_background_or_free_carriers,_as_a_point_charge_in_the_film's_calculated_static_permittivity_eV": -0.21, "mean_seconds_for_one_hole_on_16_vCPUs,_with_the_last_two_starting_from_r²SCAN's_orbitals": {"the start in PBEsol": 216, "r²SCAN": 418, "LAK": 482, "HSE06": 2549}, "run_times": ["r²SCAN ground state, with core levels and field gradients, in VASP, 2 runs (168 to 169 atoms): 591 to 648 s each on 16 vCPUs (Intel Xeon).", "single points with a core hole in r²SCAN, then LAK, then HSE06, in VASP, 2 runs (169 atoms): 2,850 to 4,483 s each on 16 vCPUs (Intel Xeon).", "LAK ground state, with core levels and field gradients, in VASP (169 atoms): 963 s on 16 vCPUs (AMD EPYC).", "HSE06 ground state, with core levels and field gradients, in VASP (169 atoms): 2,659 s on 16 vCPUs (AMD EPYC)."]}